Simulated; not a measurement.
{"formula": "V2Fe4GeSi", "space_group": "P4/mmm", "property": "relaxed structure and formation energy", "method": {"name": "r²SCAN", "program": "dft", "known_error": "On magnetic metals in our tests, it missed measured formation enthalpies by 0.08 eV per atom and volumes by 2% on average. Its competing phases and elements may have used one too. Put on one zero, their energies agreed within 0.13 meV per atom in nine of ten, but about one magnetic run in fifty ended in another state."}, "notes": ["A learned potential took the relaxation's first steps, and DFT finished it. No distortion of lower symmetry was looked for, except any that an order of spins or orbitals brings, so the crystal may be unstable against one.", "The hull is built from a list of measured and predicted phases of these elements, in the same method. Most of those were relaxed by a learned potential and then loosely by DFT, which in a few left the potential's cell as it was.", "In our tests the cohesive energies of 22 transition metals missed by 0.4 eV per atom on average, and a compound carries its elements' errors in proportion.", "The states at the Fermi level are averaged over about 0.1 eV.", "A label such as V1 counts that element's sites, in the structure's order.", "Our list of phases has no other structure of this formula, so none was compared.", "r²SCAN puts the magnetic metals Cr, Fe and Co too low in energy beside many of their compounds, so one that has been made can seem unstable, most of all where that element is among its competing phases. In our tests, the formation energies of CoSb, Co₂P, Zr₂Co, HfCo₂, FeGe, FeSi and Cr₃Si lay about 0.1 to 0.2 eV per atom above measured ones, but those of Pt's alloys with Cr or Fe (CrPt₃, FePt, FePt₃ and Fe₃Pt) lay about as far below.", "r²SCAN can give a metal moments that are too large, or that the real one lacks, and can choose the wrong order."], "caution": "Some of these results are doubtful; see the notes after them.", "structure": {"cell": {"a": 3.997, "c": 5.763}, "sites": [["V", "1a", 0, 0, 0], ["V", "1d", 0.5, 0.5, 0.5], ["Fe", "4i", 0, 0.5, 0.2452], ["Ge", "1b", 0, 0, 0.5], ["Si", "1c", 0.5, 0.5, 0]], "relaxed_in": "r²SCAN", "before_relaxation": {"source": "a calculated one from the Open Quantum Materials Database", "space_group": "P4/mmm", "cell": {"a": 3.998, "c": 5.678}, "sites": [["V", "1a", 0, 0, 0], ["V", "1d", 0.5, 0.5, 0.5], ["Fe", "4i", 0, 0.5, 0.244], ["Ge", "1b", 0, 0, 0.5], ["Si", "1c", 0.5, 0.5, 0]]}}, "values": {"formation_energy_eV_per_atom": -0.25, "energy_above_hull_meV_per_atom": 36, "cohesive_energy_eV_per_atom": 4.82, "band_gap_eV": 0.0, "states_at_fermi_level_per_eV_per_atom": 0.35, "unenhanced_sommerfeld_coefficient_mJ_per_K2_per_mol_of_atoms": 0.81, "density_g_per_cm3": 7.68, "volume_Å3_per_atom": 11.51, "magnetic_order": "antiferromagnetic", "kind_of_order_is_decided_in_this_method": true, "net_moment_μB_per_formula_unit": 0.0, "dimensions_of_bonding": 3, "is_polar": false, "nearest_neighbours_Å": {"Fe–Si": 2.45, "V–Fe": 2.45, "Fe–Ge": 2.48}, "neighbours": {"V1": "8 Fe at 2.45 Å, 4 Si at 2.83 Å and 2 Ge at 2.88 Å", "V2": "8 Fe at 2.48 Å, 4 Ge at 2.83 Å and 2 Si at 2.88 Å", "Fe": "4 V (2 at 2.45 and 2 at 2.48 Å), 2 Si at 2.45 Å, 2 Ge at 2.48 Å and 6 Fe (5 at 2.83 and 1 at 2.94 Å)", "Ge": "8 Fe at 2.48 Å and 6 V (4 at 2.83 and 2 at 2.88 Å)", "Si": "8 Fe at 2.45 Å and 6 V (4 at 2.83 and 2 at 2.88 Å)"}, "shortest_distances_of_other_pairs_Å": {"V–V": 4.0, "Ge–Ge": 4.0, "Si–Si": 4.0}, "lowest_mixture_of_other_formulas": [{"formula": "Fe2VSi", "space_group": "Fm-3m", "share_of_atoms": 0.375, "formation_energy_eV_per_atom": -0.363, "structure_is_from": "the Materials Project"}, {"formula": "V5Ge2Si", "space_group": "I4/mcm", "share_of_atoms": 0.25, "formation_energy_eV_per_atom": -0.508, "structure_is_by_analogy": true}, {"formula": "Fe9Ge", "space_group": "C2/m", "share_of_atoms": 0.208, "formation_energy_eV_per_atom": -0.05, "structure_is_by_analogy": true}, {"formula": "Fe3Ge", "space_group": "Pm-3m", "share_of_atoms": 0.167, "formation_energy_eV_per_atom": -0.075, "structure_is_from": "the Materials Project"}], "energy_above_that_mixture_meV_per_atom": 36}, "notes_on_the_results": {"notes": ["The formation energy is relative to bcc V, ferromagnetic bcc Fe, diamond Ge and diamond Si.", "In its magnetic order, a distortion strains the crystal by up to 1.9%, which is averaged out in the structure that is given."]}, "run_times": {"relaxation_and_ground_state": ["The learned potential PET-OMat, first guess at the structure, which DFT may not use (8 atoms): 8 s on 4 vCPUs (AMD EPYC).", "r²SCAN single point, 25 runs: from 9 s (8 atoms, 490 k-points, light settings) to 82 s (8 atoms, 490 k-points, spin-polarised, light settings) on 4 vCPUs (AMD EPYC), summing to 11 min.", "r²SCAN single point, 9 runs (16 atoms, spin-polarised): from 10 s (250 k-points, light settings) to 25 s (490 k-points) on 16 vCPUs (AMD EPYC), summing to 2.4 min.", "r²SCAN relaxation, 10 runs (spin-polarised): from 13 s (8 atoms, 392 k-points, 6 steps) to 52 s (16 atoms, 200 k-points, 8 steps) on 16 vCPUs (AMD EPYC), summing to 4.0 min.", "r²SCAN single point, 6 runs (8 atoms, spin-polarised, light settings): from 36 s (490 k-points) to 3.1 min (512 k-points) on 4 vCPUs (AMD EPYC), summing to 11 min.", "r²SCAN single point (16 atoms, 250 k-points, spin-polarised, light settings): 17 s on 16 vCPUs (AMD EPYC).", "r²SCAN single point with band energies (16 atoms, 490 k-points, bands at 230 k-points, spin-polarised): 50 s on 16 vCPUs (AMD EPYC).", "Together these used 3.5 vCPU-hours."]}}